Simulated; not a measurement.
{"formula": "YBiFe2O6", "space_group": "R3", "property": "band gap and magnetic moments under pressure", "method": {"name": "r²SCAN+U (U = 2.5 eV on Fe), from cells of slightly less and more volume with the shape and atoms relaxed, at 0 K", "program": "dft", "known_error": "In our tests of r²SCAN on nine mostly stiff crystals without moments, the gap's dE/d ln V was on average 1.0 eV from the measured one and its dE/dP 7 meV per GPa, though a soft crystal's error per GPa can be many times that, and those tests say nothing of a magnet's slopes."}, "notes": ["The slopes leave out spin–orbit coupling, which can change them.", "The remaining notes are on the crystal's structure and ground state.", "In our tests on oxides, the gap in r²SCAN with a U missed measured ones by 0.5 eV on average, and was about as often too wide as too narrow.", "With spin–orbit coupling a gap in r²SCAN+U is usually too narrow, so it needn't be nearer the real one than the gap without.", "r²SCAN+U can choose the wrong magnetic order, or give one to a crystal that really has none."], "caution": "Some of these results are doubtful; see the notes after them.", "structure": {"cell": {"a": 5.507, "c": 13.753}, "sites": [["Y", "3a", 0, 0, 0], ["Bi", "3a", 0, 0, 0.5004], ["Fe", "3a", 0, 0, 0.224], ["Fe", "3a", 0, 0, 0.7265], ["O", "9b", 0.076, 0.3515, 0.292], ["O", "9b", 0.0971, 0.7487, 0.7939]], "relaxed_in": "r²SCAN+U (U = 2.5 eV on Fe)", "starting_structure": "a calculated one from the Open Quantum Materials Database"}, "values": {"gap_slope_with_pressure_meV_per_GPa": null, "gap_slope_with_log_volume_eV": null, "least_direct_gap_slope_with_log_volume_eV": null, "log_moment_slope_with_log_volume": 0.14, "hydrostatic_bulk_modulus_GPa": 134}, "ground_state": {"method": "r²SCAN+U", "program": "dft", "energy_above_hull_meV_per_atom": 41, "band_gap_eV": 2.37, "band_gap_with_spin_orbit_eV": 2.27, "magnetic_order": "ferrimagnetic"}, "notes_on_the_results": {"notes": ["With 2% less and more volume (steps of 0.02 in ln V), and the shape and atoms relaxed, in the same magnetic order, the pressure changes by +2.82 and −2.56 GPa, which is a bulk modulus of 134 GPa. Each 1% of volume changes a by 0.20% and c by 0.60%.", "The r²SCAN+U gap changes by −34 meV when squeezed and by +10 meV when stretched. Those make no single slope. The squeezed side alone gives a dE/d ln V of 1.69 eV and the stretched side 0.51, and neither counts as a result.", "The least direct gap changes by −17 meV when squeezed and by +8 meV when stretched. Those make no single slope. The squeezed side alone gives a dE/d ln V of 0.84 eV and the stretched side 0.40, and neither counts as a result.", "The integral of the spin density's size, which is 0.89 μB per atom, changes by −0.28% when squeezed and by +0.29% when stretched, so d ln m/d ln V is 0.14.", "The remaining notes are on the crystal's structure and ground state.", "Its opposed Fe moments are equal, as in an antiferromagnet, and it counts as ferrimagnetic only because no symmetry relates their sites."]}, "run_times": {"this_property": ["r²SCAN+U relaxation in a fixed cell, 5 runs (10 atoms, 7×7×7 k-mesh, spin-polarised): from 18 s (3 steps) to 28 s (5 steps) on 16 vCPUs (AMD EPYC), summing to 1.9 min.", "r²SCAN+U single point with band energies, 3 runs (10 atoms, 7×7×7 k-mesh, bands at 50 k-points, spin-polarised): 10 to 14 s each on 16 vCPUs (AMD EPYC), summing to 35 s.", "Together these used 40 vCPU-minutes."]}}